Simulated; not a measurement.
{"material": "amorphous SiO₂/largely crystalline HfO₂ with an oxide layer of 75% V and 25% Y", "family": "dipole layers between amorphous silica and largely crystalline hafnia", "design": {"dopant": "V", "codopant": "Y", "share": 25}, "added_cations_1e14_per_cm2": {"V": 5.44, "Y": 1.81}, "method": "Learned potentials made this structure. NEP89 quenched the two films, and PET-MAD relaxed them, and then, with every mass set to 25 u, melted the middle of the stack at 5000 K, held it at 3200 K for 4.5 ps, cooled it to 1400 K in 9 ps and then to 100 K, and relaxed it. r²SCAN at 500 eV (PAW, Γ point, dipole correction) then relaxed it for up to 12 steps, towards 0.12 eV/Å. Atoms tagged 0 stayed where the potentials put them, and those tagged 2 moved as one body. The undoped stacks' and crystalline oxides' values were calculated beforehand in the DFT code, with the same PAW files. A threshold shift is the vacuum step of a blank, which is the same stack with a layer of HfO₂, less this stack's.", "check_against_measurements": "This method missed its check: for six elements, differences between mean shifts were 0.32 V off, where 0.25 was allowed and predicting no change gives 0.44. That supports a large change's direction, and not its size. The other quantities are unchecked. No measured shift was compared for V. Measured with Y alone, in other stacks: −0.14 V for 0.1 nm of its oxide, and −0.22 V for 0.7 nm (Zheng et al., IEEE Transactions on Electron Devices, 2022).", "limits": "There is no silicon channel, gate metal or fixed charge, and the layer was put at the interface by hand. The potentials have no explicit long-range electrostatics. PET-MAD's energies favour large dipoles more than r²SCAN's do, so it probably exaggerates differences between layers. The slab's free faces can set its gap. The melt's height is fixed by an assumed volume for each oxide, which the added thickness mostly repeats.", "note": "This is one small glass. Its step scatters from glass to glass by 0.6 to 1.2 V, depending on the layer, so only the mean of many is a prediction. A state's shares are as the DFT code divides it among the atoms, and another division would give other shares.", "zero_of_the_shifts": "The blank only adds HfO₂ to HfO₂, which should shift nothing, yet its vacuum step lies 0.26 ± 0.05 V from that of the stack with no layer, for an unknown cause. So the zero of these shifts is unsure by about that much, and those from the blank were mostly more negative than the measured ones.", "threshold_shift_of_all_cells_V": {"mean": -0.318, "standard_error": 0.074, "cells": 126, "mean_from_the_stack_with_no_layer": -0.05}, "r2SCAN": {"vacuum_step_hafnia_less_silica_eV": -1.122, "slab_gap_eV": 1.701, "highest_filled_state_shares": {"Si": 0.0, "O": 0.94, "Hf": 0.06, "V": 0.0, "Y": 0.0}, "lowest_empty_state_shares": {"Si": 0.0, "O": 0.25, "Hf": 0.02, "V": 0.72, "Y": 0.0}, "threshold_shift_V": -0.039, "largest_force_left_eV_per_angstrom": 0.1, "dopants": {"V": {"effective_coordination_number": 4.03, "oxygen_bond_angstrom": 1.725, "share_of_its_oxygens_on_Si": 0.09, "share_of_its_oxygens_on_Hf": 0.7}, "Y": {"effective_coordination_number": 6.1, "oxygen_bond_angstrom": 2.31, "share_of_its_oxygens_on_Si": 0.0, "share_of_its_oxygens_on_Hf": 0.77}}, "Si_O_Si_bridges": 45, "oxygens_on_one_Si": 6, "O_O_bonds": 0}, "structure_from_the_learned_potentials": {"cell_angstrom": [10.5, 10.5, 30.0], "elements": "Si Si O O Si O Si O Si Si O O O O O O Si O O Si O O Si O O O O O Si O O O O Si O O Si Si O O Si O Si Si O O Si Si O O O O O O Si O O O O O O O Si O O Si O Si Si O O Si O O O O O O Hf O Hf O O O Hf O O O O O O O Hf O O Hf O O O Hf O Hf Hf Hf Hf O Hf O Hf Hf O Hf O O O O O Hf O O Hf Hf O O Hf Hf O O O O O O O O O Hf Hf O O O Hf O Hf Hf V O V O O O O O Y O O O O O O Y V V O O O V V O O O", "tags": "01010000111000011101111001001111111001100001110001010110001110011110111022211112211121111122122211112122122121122121211221212111121112221121111211111111111111111111111111", "positions_angstrom": [[4.026, 0.804, 6.066], [7.961, 3.466, 11.908], [7.85, 9.579, 5.22], [8.215, 6.198, 9.763], [6.425, 9.243, 5.977], [7.815, 1.216, 8.434], [9.622, 6.257, 5.895], [5.628, 2.714, 8.713], [4.616, 7.953, 10.252], [2.698, 2.771, 10.523], [6.3, 8.652, 15.015], [0.784, 2.546, 5.375], [5.471, 4.987, 5.426], [0.204, 5.222, 5.194], [9.85, 6.064, 7.514], [6.008, 7.595, 9.555], [6.756, 1.895, 9.506], [1.6, 10.21, 9.639], [6.724, 6.075, 7.487], [6.753, 6.25, 9.075], [10.288, 4.266, 9.481], [3.689, 3.955, 10.115], [0.066, 4.144, 11.075], [9.876, 7.841, 5.548], [8.093, 5.905, 5.386], [1.982, 10.128, 12.379], [2.8, 4.302, 5.314], [1.184, 4.244, 7.388], [8.694, 6.19, 11.326], [6.043, 0.772, 10.422], [1.585, 6.216, 9.085], [2.286, 2.05, 9.134], [7.237, 2.626, 13.066], [4.796, 4.06, 8.979], [5.836, 5.077, 9.64], [3.598, 0.368, 7.599], [8.024, 10.09, 8.343], [2.38, 7.255, 10.009], [4.971, 9.099, 11.316], [4.524, 2.376, 5.91], [1.084, 0.961, 5.678], [5.212, 10.276, 5.593], [9.383, 9.387, 5.79], [8.622, 9.236, 11.316], [9.56, 3.176, 11.894], [3.391, 1.769, 11.553], [1.238, 4.073, 5.776], [2.177, 0.593, 8.388], [4.113, 4.438, 7.567], [5.184, 0.442, 13.048], [6.049, 7.687, 5.579], [3.664, 6.769, 10.943], [2.629, 0.649, 5.197], [8.228, 9.372, 9.756], [7.378, 2.207, 14.618], [6.734, 9.429, 7.58], [9.28, 9.691, 7.395], [1.032, 0.646, 7.266], [7.477, 2.953, 10.472], [1.521, 3.556, 11.327], [1.29, 8.025, 10.913], [10.432, 10.447, 5.096], [4.257, 4.004, 6.009], [7.445, 9.954, 12.17], [7.756, 5.081, 12.092], [1.134, 9.632, 11.098], [10.074, 9.924, 11.46], [0.467, 5.274, 8.408], [5.918, 10.346, 11.748], [10.226, 5.67, 11.56], [9.003, 8.555, 14.471], [6.55, 6.152, 5.893], [5.408, 9.833, 24.092], [7.873, 8.414, 22.749], [2.858, 9.957, 24.205], [3.45, 8.612, 18.327], [6.891, 4.928, 18.562], [0.206, 1.166, 22.264], [10.223, 8.007, 16.21], [10.381, 9.984, 24.248], [9.709, 1.41, 23.895], [9.586, 4.03, 18.18], [0.062, 8.169, 22.114], [5.927, 0.143, 16.971], [9.476, 4.748, 23.762], [2.447, 2.081, 18.116], [0.32, 0.787, 18.703], [9.192, 3.398, 20.572], [3.852, 0.293, 19.911], [0.202, 4.894, 22.102], [2.969, 6.614, 24.132], [7.897, 4.562, 22.578], [5.366, 1.679, 20.167], [0.473, 3.073, 24.041], [8.342, 6.44, 24.223], [6.629, 10.018, 22.522], [6.376, 10.178, 20.427], [1.316, 9.795, 20.529], [5.245, 5.146, 22.11], [2.732, 6.691, 18.584], [5.437, 1.358, 22.286], [4.754, 8.811, 19.918], [4.112, 8.296, 23.643], [1.802, 3.069, 22.516], [9.747, 4.263, 16.24], [2.625, 8.323, 22.229], [1.514, 10.02, 22.598], [5.869, 2.337, 15.269], [4.164, 1.11, 23.896], [1.912, 1.123, 19.838], [4.118, 6.875, 20.067], [9.534, 8.089, 23.8], [0.282, 6.5, 24.104], [5.205, 8.521, 21.944], [2.703, 4.861, 22.288], [8.646, 0.944, 17.325], [5.69, 1.8, 24.903], [5.399, 5.172, 20.047], [8.844, 8.946, 19.404], [8.56, 3.02, 24.604], [6.838, 6.388, 22.705], [0.134, 4.639, 19.993], [7.948, 0.93, 23.174], [3.882, 3.284, 19.962], [4.232, 4.997, 23.797], [7.503, 10.101, 18.492], [0.288, 9.997, 16.233], [9.243, 6.238, 16.559], [6.377, 3.385, 20.58], [3.388, 3.074, 23.966], [9.535, 6.367, 19.806], [1.356, 2.928, 20.538], [6.133, 8.488, 18.424], [5.461, 6.826, 24.079], [2.642, 1.205, 22.374], [1.596, 6.524, 22.534], [7.919, 3.298, 19.174], [7.079, 1.498, 19.082], [5.92, 4.353, 24.583], [4.925, 2.344, 17.936], [3.26, 0.824, 13.245], [6.772, 6.586, 20.61], [0.124, 8.156, 19.917], [6.75, 2.867, 23.664], [10.318, 0.923, 17.068], [1.495, 6.578, 20.328], [2.49, 3.974, 14.897], [8.278, 8.874, 16.845], [2.471, 2.544, 13.993], [3.193, 6.879, 16.43], [1.04, 7.37, 14.831], [0.788, 7.754, 18.003], [4.482, 8.908, 16.362], [3.18, 5.4, 14.068], [3.741, 0.536, 15.657], [3.334, 3.65, 16.297], [1.755, 4.697, 18.492], [8.269, 3.322, 15.366], [0.235, 2.357, 16.296], [7.85, 6.868, 18.568], [3.17, 3.611, 18.351], [7.77, 9.4, 15.177], [3.396, 8.275, 9.17], [4.193, 5.176, 18.282], [8.603, 7.703, 11.827], [2.697, 6.971, 14.799], [4.981, 1.47, 16.465], [0.957, 4.622, 15.243], [7.833, 0.651, 14.773], [3.54, 8.319, 14.336]]}, "structure_after_r2SCAN": {"cell_angstrom": [10.5, 10.5, 30.0], "elements": "Si Si O O Si O Si O Si Si O O O O O O Si O O Si O O Si O O O O O Si O O O O Si O O Si Si O O Si O Si Si O O Si Si O O O O O O Si O O O O O O O Si O O Si O Si Si O O Si O O O O O O Hf O Hf O O O Hf O O O O O O O Hf O O Hf O O O Hf O Hf Hf Hf Hf O Hf O Hf Hf O Hf O O O O O Hf O O Hf Hf O O Hf Hf O O O O O O O O O Hf Hf O O O Hf O Hf Hf V O V O O O O O Y O O O O O O Y V V O O O V V O O O", "tags": "01010000111000011101111001001111111001100001110001010110001110011110111022211112211121111122122211112122122121122121211221212111121112221121111211111111111111111111111111", "positions_angstrom": [[4.026, 0.804, 6.066], [7.961, 3.513, 11.859], [7.85, 9.579, 5.22], [8.221, 6.248, 9.738], [6.425, 9.243, 5.977], [7.815, 1.216, 8.434], [9.622, 6.257, 5.895], [5.628, 2.714, 8.713], [4.602, 7.974, 10.241], [2.698, 2.786, 10.498], [6.282, 8.767, 14.997], [0.784, 2.546, 5.375], [5.471, 4.987, 5.426], [0.204, 5.222, 5.194], [9.85, 6.064, 7.514], [5.989, 7.601, 9.548], [6.772, 1.912, 9.497], [1.603, 10.229, 9.651], [6.724, 6.075, 7.487], [6.75, 6.264, 9.069], [10.278, 4.267, 9.474], [3.693, 3.971, 10.106], [0.068, 4.161, 11.064], [9.876, 7.841, 5.548], [8.093, 5.905, 5.386], [1.948, 10.2, 12.392], [2.8, 4.302, 5.314], [1.184, 4.244, 7.388], [8.708, 6.227, 11.294], [6.062, 0.817, 10.443], [1.565, 6.223, 9.112], [2.284, 2.062, 9.115], [7.188, 2.693, 12.997], [4.805, 4.067, 8.975], [5.846, 5.082, 9.64], [3.598, 0.368, 7.599], [8.024, 10.09, 8.343], [2.368, 7.274, 10.021], [4.955, 9.136, 11.288], [4.524, 2.376, 5.91], [1.084, 0.961, 5.678], [5.212, 10.276, 5.593], [9.383, 9.387, 5.79], [8.61, 9.26, 11.318], [9.559, 3.218, 11.909], [3.397, 1.78, 11.523], [1.238, 4.073, 5.776], [2.177, 0.593, 8.388], [4.113, 4.438, 7.567], [5.163, 0.471, 13.044], [6.049, 7.687, 5.579], [3.659, 6.795, 10.946], [2.629, 0.649, 5.197], [8.21, 9.381, 9.761], [7.363, 2.328, 14.554], [6.734, 9.429, 7.58], [9.28, 9.691, 7.395], [1.032, 0.646, 7.266], [7.53, 2.987, 10.413], [1.52, 3.565, 11.306], [1.299, 8.059, 10.939], [10.432, 10.447, 5.096], [4.257, 4.004, 6.009], [7.424, 9.955, 12.181], [7.754, 5.124, 12.041], [1.124, 9.668, 11.109], [10.058, 9.957, 11.453], [0.467, 5.274, 8.408], [5.905, 10.372, 11.747], [10.235, 5.694, 11.536], [8.964, 8.667, 14.425], [6.55, 6.152, 5.893], [5.252, 10.024, 24.036], [7.717, 8.605, 22.693], [2.702, 10.148, 24.149], [3.381, 8.796, 18.27], [6.8, 5.115, 18.508], [0.048, 1.367, 22.206], [10.202, 8.13, 16.142], [10.225, 10.176, 24.192], [9.553, 1.601, 23.839], [9.515, 4.158, 18.113], [-0.097, 8.347, 22.048], [5.927, 0.301, 16.892], [9.32, 4.939, 23.706], [2.376, 2.246, 18.045], [0.321, 0.894, 18.597], [9.071, 3.611, 20.523], [3.77, 0.47, 19.85], [0.054, 5.086, 22.038], [2.813, 6.805, 24.077], [7.741, 4.753, 22.522], [5.289, 1.848, 20.097], [0.317, 3.264, 23.986], [8.186, 6.631, 24.167], [6.473, 10.209, 22.466], [6.277, 10.356, 20.363], [1.209, 9.987, 20.486], [5.11, 5.31, 22.048], [2.649, 6.872, 18.526], [5.281, 1.549, 22.23], [4.675, 8.977, 19.854], [3.956, 8.488, 23.587], [1.646, 3.26, 22.46], [9.734, 4.384, 16.172], [2.469, 8.514, 22.173], [1.358, 10.211, 22.543], [5.869, 2.499, 15.236], [4.008, 1.301, 23.84], [1.85, 1.303, 19.79], [4.016, 7.059, 20.014], [9.378, 8.28, 23.744], [0.126, 6.691, 24.048], [5.055, 8.721, 21.89], [2.547, 5.053, 22.232], [8.606, 1.052, 17.256], [5.534, 1.992, 24.848], [5.3, 5.357, 19.986], [8.764, 9.118, 19.367], [8.404, 3.211, 24.548], [6.682, 6.58, 22.649], [0.034, 4.809, 19.924], [7.792, 1.121, 23.118], [3.774, 3.444, 19.886], [4.076, 5.188, 23.741], [7.444, 10.264, 18.446], [0.243, 10.13, 16.118], [9.253, 6.36, 16.494], [6.267, 3.558, 20.502], [3.233, 3.265, 23.91], [9.457, 6.546, 19.705], [1.246, 3.11, 20.463], [6.057, 8.658, 18.344], [5.305, 7.017, 24.024], [2.486, 1.396, 22.318], [1.44, 6.715, 22.479], [7.826, 3.484, 19.116], [7.032, 1.667, 19.031], [5.765, 4.544, 24.528], [4.861, 2.491, 17.875], [3.249, 0.89, 13.232], [6.652, 6.787, 20.55], [0.042, 8.339, 19.86], [6.594, 3.058, 23.608], [10.279, 1.041, 16.98], [1.4, 6.761, 20.266], [2.502, 4.142, 14.823], [8.249, 8.991, 16.807], [2.579, 2.692, 13.952], [3.15, 7.064, 16.376], [1.025, 7.504, 14.757], [0.733, 7.942, 17.944], [4.462, 9.066, 16.329], [3.186, 5.588, 14.019], [3.714, 0.698, 15.63], [3.289, 3.874, 16.273], [1.659, 4.882, 18.393], [8.27, 3.458, 15.264], [0.192, 2.489, 16.23], [7.775, 7.035, 18.488], [3.069, 3.787, 18.27], [7.746, 9.526, 15.142], [3.378, 8.284, 9.162], [4.11, 5.355, 18.238], [8.62, 7.728, 11.824], [2.689, 7.153, 14.734], [4.964, 1.624, 16.413], [0.931, 4.725, 15.126], [7.828, 0.78, 14.72], [3.527, 8.526, 14.305]]}, "run_times": ["melt and quench of 2 cells with the learned potential PET-MAD, 64 runs (170 atoms): 2,615 to 6,395 s each on 4 vCPUs (AMD EPYC, Intel Xeon).", "r²SCAN relaxation, 128 runs (170 atoms): 99 to 728 s each on 16 vCPUs (AMD EPYC, Intel Xeon).", "HSE06 single point, 4 runs (170 atoms): 606 to 1,028 s each on 16 vCPUs (AMD EPYC, Intel Xeon)."]}